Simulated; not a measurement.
{"formula": "Pd4BiSb", "space_group": "C2/m", "property": "Mössbauer parameters", "of": {"nucleus": "121Sb"}, "method": {"name": "r²SCAN", "program": "dft", "known_error": "In our tests its isomer shifts missed 16 measured ones by 0.5 mm/s on average, and its quadrupole couplings missed 83 measured ones of various elements, three of them Sb's, by 10% in the median."}, "notes": ["The parameters are for atoms at rest. Velocities are for the γ ray of 37.13 keV. The coupling is eQVzz, for the ground level's tabulated quadrupole moment Q of −543 mb (Stone, IAEA, INDC(NDS)-0833, 2021).", "The isomer shift is against InSb, from the density at the nucleus by a straight line that is fitted to the measured shifts of 16 sites. In our tests that line put InSb itself at +0.47 mm/s, and not at zero. How well it ranks similar crystals hasn't been tested.", "Spin–orbit coupling is left out, which can move the gradients at and beside Bi and Sb. In our tests it moved some heavy elements' by next to nothing, and Bi's in Bi₂Se₃ by over half."], "structure": {"cell": {"a": 9.127, "b": 3.622, "c": 7.021, "beta": 111.92}, "sites": [["Pd", "4i", 0.3267, 0, 0.1795], ["Pd", "4i", 0.3383, 0, 0.651], ["Bi", "2a", 0, 0, 0], ["Sb", "2c", 0, 0, 0.5]], "relaxed_in": "r²SCAN", "starting_structure": "a calculated one from the Alexandria database"}, "values": {"sites": {"Sb": {"isomer_shift_mm_per_s": 0.1, "quadrupole_coupling_mm_per_s": 3.2, "Vzz_1e21_V_per_m2": -7.29, "asymmetry": 0.01, "Vzz_axis": "at 52° to its shortest bond (to Pd)"}}}, "ground_state": {"method": "r²SCAN", "program": "dft", "energy_above_hull_meV_per_atom": 81, "magnetic_order": "none"}, "notes_on_the_results": {"notes": ["By Löwdin's projections, Sb's valence shell holds 1.63 s and 3.23 p electrons, of which the p orbital along the axis of Vzz holds 1.15 electrons, and the two across it 1.04 each on average. These counts move charge from anions to cations, so they compare only between sites with like neighbours, and to about 0.03 electron. In our tests an imbalance of under 0.2 electron followed the gradient poorly. In a few test crystals an s electron was worth about −19 mm/s of shift, and a p electron +1."]}, "run_times": {"this_property": ["r²SCAN single point with electric field gradients, 2 runs (6 atoms): 18 s (1,728 k-points) and 33 s (3,840 k-points) on 16 vCPUs (Intel Xeon).", "r²SCAN single point (6 atoms, 945 k-points): 28 s on 4 vCPUs (AMD EPYC).", "Together these used 15 vCPU-minutes."]}}